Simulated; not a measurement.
{"material": "Ruddlesden–Popper Ba₃Zr₂O₇, as a (001) film at +2% biaxial strain", "wanted": "its permittivity, soft modes and gap, as a capacitor's dielectric", "series": ["Ruddlesden–Popper A₃Zr₂O₇, as a (001) film at +2% biaxial strain: A changes", "Ruddlesden–Popper Ba₃M₂O₇, as a (001) film at +2% biaxial strain: M changes", "Ruddlesden–Popper Baₙ₊₁ZrₙO₃ₙ₊₁, as a (001) film at +2% biaxial strain: n changes", "Ruddlesden–Popper Ba₃Zr₂O₇, as a (001) film under biaxial strain: the strain changes"], "method": "Plane-wave PAW DFT in VASP 6.6.1 (a patched build, r10 and r13), at 0 K and without spin, in a neutral periodic cell, Ba₆Zr₄O₁₄. It has a cutoff of 600 eV, mostly the GW potentials, a correction for Pulay stress, and 16 k-points, moved a quarter of a step off Γ. The learned potential PET-MAD searched for distortions from 33 shaken starts, and PBEsol relaxed its lowest 2 minima and went on from the lowest. Each functional relaxed the atoms and the lattice itself, and went on downhill wherever a vibration at Γ was unstable, alone or with a strain, whose stiffness was taken from the learned potential. So only distortions with this cell's period were tried. The film is a bulk cell with no surfaces, which can stretch and shear out of its plane. Its strain is counted from the stress-free cell's lattice in the same functional, made tetragonal at its own volume, and is positive in tension. Force constants are by central differences: along all 69 directions in PBEsol, and along the soft and polar ones (19 in r²SCAN+rVV10 and 20 in the LDA) in the others, with PBEsol's between the rest. Optical permittivities and Born charges are by perturbation theory, which VASP doesn't have for meta-GGAs. So each permittivity that is labelled r²SCAN+rVV10 has that functional's structure and forces, but PBEsol's optical part and Born charges on that structure. For fields of 1 MV/cm, the atoms are relaxed at fixed strain under the field's forces on their zero-field Born charges, with the symmetry that the field leaves. Gaps are on a finer mesh through Γ. A hybrid's is for the r²SCAN+rVV10 structure, as PBEsol's gap there plus the hybrid's change from it on a coarse mesh. The dielectric-dependent hybrid is PBE0 with its share of exact exchange set to 1 over PBEsol's mean optical permittivity there. In PBEsol the force constants and the relaxations in a field have a real-space grid twice as fine as the structure's, since the force on Zr is sensitive to it.", "definitions": "Permittivities are relative and at fixed strain, for one domain with classical ions at 0 K, and have no part from moving walls, hopping defects or carriers. a, b and c are the conventional axes of the ideal Ruddlesden–Popper structure, as this cell deforms them. Where it shears them, values along a, b and c are along the three perpendicular directions that lie nearest to them. A mean is a third of the trace. A numerical range is for every force constant being 0.1 eV/Å² stiffer or softer, and a permittivity is given as over a value where a direction that carries a dipole is too flat to resolve. The permittivity between two fields is the change in electric displacement over the change in field, each applied to the relaxed cell. An axis's soft mode is the lowest transverse vibration that gives at least a tenth of the ions' permittivity along it, or else the one that gives most. Where several give about a tenth, a slight change in the forces can change which that is. Even with no strain, a film's plane can split equal vibrations, and so their share. A negative frequency is an imaginary one. A polar distortion is one that allows a polarisation which the ions on their ideal sites wouldn't, and may be only a dopant's off-centring. Shifts are from the nearest ideal sites, less the anions' mean shift. Their polarisation has no part from the electrons, and includes that of the atoms that move around a dopant or vacancy, which isn't ferroelectricity. Space groups hold within 0.012 Å, and coordinations are Hoppe's effective ones. A cell's framework is the bonds of the cations on Zr's sites, up to 1.3 times each one's mean length. The cell counts as its phase while it keeps most of the ideal framework's bonds, gains few others, and keeps roughly its shape, so it may be tilted, distorted, or rebuilt around a dopant.", "known_errors": ["Against measurements, where the first method is judged by marks that were set beforehand. In these checks alone, a cell with any polar distortion counts as having a 1/ε of 0, since none of the measured crystals is ferroelectric.", "1/ε of zirconates, hafnates, scandates and like perovskites at room temperature, in r²SCAN+rVV10, PBEsol and the LDA: 22 values are off by a mean 10%, 13% and 11%, or with signs −2.5%, −8% and −2.3% (mark 20%). That passes.", "1/ε between undoped oxides or their axes, in r²SCAN+rVV10, PBEsol and the LDA: 20 changes are off by 23%, 24% and 26% of their mean size (mark 50%); the sign is right in 20, 20 and 20 of 20 (mark 80%). That passes. Scored again afterwards, with each polar cell's own permittivity: 20 changes are off by 24%, 26% and 26% of their mean size; the sign is right in 20, 19 and 20 of 20.", "Anatase's soft mode under strain, with no measurement on strained rutile, in r²SCAN+rVV10, PBEsol and the LDA: 3 changes are off by 113%, 121% and 62% of their mean size (mark 50%); the sign is right in 3, 3 and 3 of 3 (mark 100%). That misses.", "The permittivity in a field has no check against measurements for such oxides.", "Undoped oxides' soft modes at room temperature, in r²SCAN+rVV10, PBEsol and the LDA: 11 values are off by a mean 17%, 27% and 15%, or with signs −14%, −27% and −9% (mark 15%). That misses.", "Lattice constants from rutile to RuO₂, IrO₂ and SnO₂, in r²SCAN+rVV10, PBEsol and the LDA: 6 changes are off by 10%, 17% and 16% of their mean size (mark 20%); the sign is right in 6, 6 and 6 of 6 (mark 100%). That passes.", "Undoped oxides' lattice constants at room temperature, in r²SCAN+rVV10, PBEsol and the LDA: 12 values are off by a mean 0.2%, 0.3% and 1.2%, or with signs −0.2%, −0.3% and −1.2% (mark 0.5%). That passes.", "Undoped oxides' optical permittivity, which for the first method is PBEsol's on its structure, in r²SCAN+rVV10, PBEsol and the LDA: 7 values are off by a mean 15%, 16% and 15%, or with signs 15%, 16% and 15% (mark 10%). That misses.", "Undoped oxides' gaps, mostly optical ones, in HSE06, the dielectric-dependent hybrid, r²SCAN+rVV10, PBEsol and the LDA: 18 values are off by a mean 8%, 6%, 29%, 42% and 40%, or with signs −2.6%, 3.0%, −29%, −42% and −40% (mark 10%); 11 changes are off by 38%, 20%, 38%, 48% and 43% of their mean size (mark 50%); the sign is right in 10, 11, 10, 9 and 10 of 11 (mark 80%). That passes.", "A ferroelectric cell's permittivity is that of one frozen domain. So a dopant or strain that makes it more polar can lower it here, and yet raise it at room temperature, by bringing the Curie point nearer. No such permittivity has a check against measurements.", "A finer k-mesh moved a soft mode's force constant by up to 0.1 eV/Å² in rutile, anatase and SrTiO₃, which is about 3% of a permittivity of 100, and 30% of one of 1,000. Equivalent axes can differ by as much. Four cases were repeated whole on finer meshes, which moved their gaps by under 1%.", "In the first 63 repeats in Quantum ESPRESSO, with other potentials, PBEsol's 1/ε differed by a median 3%. Soft crystals differed more: KTaO₃'s permittivity was about 330 here and 2,500 there, and BaO's 109 and 75.", "The learned potential slightly favours polar forms. Of the first 135 cells that were searched again from another seed, two ended lower, by 1 and 4 meV per formula unit. "], "doubts": ["Some of these results are doubtful; see the notes after them."], "static_permittivity_normal_to_the_film": {"r²SCAN+rVV10": 21.4, "PBEsol": 22.8, "LDA": 21.5}, "static_permittivity_along_a_b_c": {"r²SCAN+rVV10": [81.3, 81.3, 21.4], "PBEsol": [127, 127, 22.8], "LDA": [117, 117, 21.5]}, "mean_static_permittivity": {"r²SCAN+rVV10": 61.4, "PBEsol": 92.2, "LDA": 85.4}, "principal_static_permittivities": {"r²SCAN+rVV10": [21.4, 77.7, 84.9], "PBEsol": [22.8, 70.7, 183], "LDA": [21.5, 56.4, 178]}, "optical_permittivity_along_a_b_c": {"PBEsol on the r²SCAN+rVV10 structure": [4.63, 4.63, 4.74], "PBEsol": [4.64, 4.64, 4.72], "LDA": [4.64, 4.64, 4.73]}, "normal to the film": {"static_permittivity's_numerical_range": {"r²SCAN+rVV10": [21.1, 21.7], "PBEsol": [22.4, 23.2], "LDA": [21.2, 21.8]}, "permittivity_between_fields_of_±1_MV_per_cm": {"r²SCAN+rVV10": 21.4, "PBEsol": 22.8, "LDA": 21.4}, "polarisation_gained_in_each_field_uC_per_cm2": {"r²SCAN+rVV10": [1.81, 1.81], "PBEsol": [1.93, 1.93], "LDA": [1.81, 1.81]}, "energy_stored_in_each_field_J_per_cm3": {"r²SCAN+rVV10": [0.9, 0.9], "PBEsol": [0.96, 0.96], "LDA": [0.9, 0.9]}}, "soft_mode_along_a_b_c_per_cm": {"r²SCAN+rVV10": [82, 82, 128], "PBEsol": [53, 53, 121], "LDA": [52, 52, 126]}, "its_share_of_the_ions'_permittivity": {"r²SCAN+rVV10": [0.41, 0.41, 0.12], "PBEsol": [0.61, 0.61, 0.18], "LDA": [0.71, 0.71, 0.14]}, "the_cell's_lowest_and_highest_optical_vibration_per_cm": {"PBEsol": [25, 732]}, "gap_eV": {"r²SCAN+rVV10": 3.55, "PBEsol": 3.02, "LDA": 3.02, "HSE06": 4.56, "dielectric-dependent hybrid": 4.97}, "dielectric-dependent_hybrid's_share_of_exact_exchange": 0.214, "space_group": {"r²SCAN+rVV10": "Cmcm", "PBEsol": "Cmcm", "LDA": "Cmcm"}, "a_b_c_A": {"r²SCAN+rVV10": [4.275, 4.275, 21.517], "PBEsol": [4.265, 4.265, 21.354], "LDA": [4.232, 4.232, 21.173]}, "angles_deg": {"r²SCAN+rVV10": [90.0, 90.0, 90.0], "PBEsol": [90.0, 90.0, 90.0], "LDA": [90.0, 90.0, 90.0]}, "volume_per_formula_unit_A3": {"r²SCAN+rVV10": 196.64, "PBEsol": 194.25, "LDA": 189.62}, "mean_polar_shift_of_Zr_along_a_b_c_A": {"r²SCAN+rVV10": [0.0, 0.0, 0.0], "PBEsol": [0.0, 0.0, 0.0], "LDA": [0.0, 0.0, 0.0]}, "mean_angle_at_the_anions_that_join_octahedra_deg": {"r²SCAN+rVV10": 178.0, "PBEsol": 173.8, "LDA": 173.2}, "as_a_film": {"normal_along_a_b_c": [0.0, 0.0, 1.0], "mean_stress_in_the_plane_GPa": {"r²SCAN+rVV10": 5.1, "PBEsol": 4.9, "LDA": 5.3}, "energy_over_the_stress-free_cell_meV_per_formula_unit": {"r²SCAN+rVV10": 128.3, "PBEsol": 120.4, "LDA": 127.8}}, "what_explains_them_in_r²SCAN+rVV10": {"by_element": {"Ba": {"mean_bond_A": 2.909, "shortest_bond_A": 2.603, "coordination": 9.5, "largest_shift_A": 0.04, "mean_PBEsol_born_charge_along_a_b_c_e": [2.58, 2.58, 2.95]}, "Zr": {"mean_bond_A": 2.119, "shortest_bond_A": 2.07, "coordination": 6.0, "largest_shift_A": 0.04, "mean_PBEsol_born_charge_along_a_b_c_e": [5.84, 5.84, 5.71]}, "O": {"largest_shift_A": 0.08, "mean_PBEsol_born_charge_along_a_b_c_e": [-2.78, -2.78, -2.89]}}, "framework's_bonds": {"ideal": 24, "lost": 0, "new": 0}, "valence_edge": {"over_the_mean_potential_at_the_oxygen_cores_eV": 121.58, "elements'_shares": {"O": 0.98}}, "conduction_edge": {"over_the_mean_potential_at_the_oxygen_cores_eV": 125.13, "elements'_shares": {"Zr": 0.89, "Ba": 0.07}}}, "changes": {"from": "Ruddlesden–Popper Ba₃Zr₂O₇, as a (001) film at 0% biaxial strain", "1000 over the static permittivity normal to the film": {"r²SCAN+rVV10": 4.6, "PBEsol": 5.0, "LDA": 5.2, "methods_agree_on_the_sign": "yes"}, "1000 over the mean static permittivity": {"r²SCAN+rVV10": -11.3, "PBEsol": -12.0, "LDA": -13.4, "methods_agree_on_the_sign": "yes"}, "the permittivity between fields of ±1 MV/cm normal to the film": {"r²SCAN+rVV10": -2.4, "PBEsol": -2.9, "LDA": -2.9, "methods_agree_on_the_sign": "yes"}, "the gap, in eV": {"r²SCAN+rVV10": -0.17, "PBEsol": -0.16, "LDA": -0.16, "HSE06": -0.16, "dielectric-dependent hybrid": -0.16, "methods_agree_on_the_sign": "yes"}}, "r²SCAN+rVV10_structure": {"cell_A": [[4.275, 4.275, 0.0], [4.275, -4.275, 0.0], [-2.138, -2.138, -10.759]], "fractional_positions": {"Ba": "0.1823 0.5000 0.3705; 0.0005 0.5000 0.0000; 0.6883 0.0000 0.3705; 0.3177 0.0000 0.6295; 0.4995 0.0000 0.0000; 0.8117 0.5000 0.6295", "Zr": "0.4022 0.5000 0.8047; 0.0978 0.0000 0.1953; 0.9026 0.0000 0.8047; 0.5974 0.5000 0.1953", "O": "0.1521 0.2500 0.8041; 0.1521 0.7500 0.8041; 0.3163 0.5000 0.6124; 0.3479 0.2500 0.1959; 0.6552 0.2500 0.8105; 0.1837 0.0000 0.3876; 0.7961 0.0000 0.6124; 0.0088 0.0000 0.0000; 0.3479 0.7500 0.1959; 0.6552 0.7500 0.8105; 0.8448 0.7500 0.1895; 0.8448 0.2500 0.1895; 0.7039 0.5000 0.3876; 0.4912 0.5000 0.0000"}}, "notes_on_the_results": {"doubts": ["In the LDA a vibration is so flat that the space group, and the directions of any tilts or polarisation, aren't settled."]}, "run_times": ["a search with the learned potential PET-MAD, 2 runs (24 atoms): 53 to 85 s each on 16 vCPUs (Intel Xeon).", "PBEsol relaxation in VASP, 6 runs (24 atoms): 254 to 600 s each on 16 vCPUs (AMD EPYC, Intel Xeon).", "PBEsol forces on displaced atoms in VASP, 11 runs (24 atoms): 605 to 2,103 s each on 16 vCPUs (AMD EPYC, Intel Xeon).", "r²SCAN+rVV10 relaxation in VASP, 4 runs (24 atoms): 1,314 to 1,946 s each on 16 vCPUs (AMD EPYC).", "PBEsol permittivity and Born charges by perturbation theory in VASP, 3 runs (24 atoms): 1,239 to 1,558 s each on 16 vCPUs (AMD EPYC).", "r²SCAN+rVV10 forces on displaced atoms in VASP, 9 runs (24 atoms): 359 to 1,317 s each on 16 vCPUs (AMD EPYC, Intel Xeon).", "r²SCAN+rVV10 relaxation under constant forces in VASP, 7 runs (24 atoms): 1,221 to 1,825 s each on 16 vCPUs (AMD EPYC).", "r²SCAN+rVV10 levels on a fine mesh in VASP (24 atoms): 414 s on 16 vCPUs (AMD EPYC).", "PBEsol relaxation under constant forces in VASP (24 atoms): 508 s on 16 vCPUs (Intel Xeon).", "PBEsol levels on a fine mesh in VASP, 3 runs (24 atoms): 162 to 240 s each on 16 vCPUs (AMD EPYC).", "LDA relaxation in VASP, 2 runs (24 atoms): 398 to 540 s each on 16 vCPUs (AMD EPYC).", "LDA forces on displaced atoms in VASP, 6 runs (24 atoms): 216 to 793 s each on 16 vCPUs (AMD EPYC, Intel Xeon).", "LDA permittivity and Born charges by perturbation theory in VASP (24 atoms): 1,021 s on 16 vCPUs (AMD EPYC).", "LDA relaxation under constant forces in VASP (24 atoms): 291 s on 16 vCPUs (AMD EPYC).", "LDA levels on a fine mesh in VASP (24 atoms): 138 s on 16 vCPUs (Intel Xeon).", "HSE06 single point in VASP, 2 runs (24 atoms): 691 to 859 s each on 32 vCPUs (AMD EPYC, Intel Xeon).", "dielectric-dependent hybrid single point in VASP (24 atoms): 810 s on 32 vCPUs (AMD EPYC)."]}